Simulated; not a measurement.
{"formula": "LaRh2Cu4", "space_group": "I4/mmm", "property": "relaxed structure and formation energy", "method": {"name": "r²SCAN", "program": "dft", "known_error": "On alloys and other crystals with few anions or none in our tests, it missed measured formation enthalpies by 0.05 eV per atom and volumes by 1.5% on average. Its competing phases and elements may have used any of our builds. Put on one zero, their energies agreed within 0.13 meV per atom in nine of ten, but about one magnetic run in fifty ended in another state."}, "notes": ["A learned potential took the relaxation's first steps, and DFT finished it. No distortion of lower symmetry was looked for, except any that an order of spins or orbitals brings, so the crystal may be unstable against one.", "The hull is built from a list of measured and predicted phases of these elements, in the same method. Most of those were relaxed by a learned potential and then loosely by DFT, which in a few left the potential's cell as it was.", "In our tests the cohesive energies of 22 transition metals missed by 0.4 eV per atom on average, and a compound carries its elements' errors in proportion.", "The states at the Fermi level are averaged over about 0.1 eV.", "The formation energy is relative to double hcp La, fcc Rh and fcc Cu.", "Our list of phases has no other structure of this formula, so none was compared.", "The calculation leaves out spin–orbit coupling, which is strong on Rh, and can change or remove the moments, and with them the order and any gap.", "r²SCAN can give a metal moments that are too large, or that the real one lacks, and can choose the wrong order."], "structure": {"cell": {"a": 6.436, "c": 5.138}, "sites": [["La", "2a", 0, 0, 0], ["Rh", "4d", 0, 0.5, 0.25], ["Cu", "8h", 0.3087, 0.3087, 0]], "relaxed_in": "r²SCAN", "before_relaxation": {"source": "a calculated one from the Alexandria database", "space_group": "I4/mmm", "cell": {"a": 6.473, "c": 5.228}, "sites": [["La", "2a", 0, 0, 0], ["Rh", "4d", 0, 0.5, 0.25], ["Cu", "8h", 0.3086, 0.3086, 0]]}}, "values": {"formation_energy_eV_per_atom": -0.202, "energy_above_hull_meV_per_atom": 111, "cohesive_energy_eV_per_atom": 4.54, "band_gap_eV": 0.0, "states_at_fermi_level_per_eV_per_atom": 0.4, "unenhanced_sommerfeld_coefficient_mJ_per_K2_per_mol_of_atoms": 0.95, "density_g_per_cm3": 9.35, "volume_Å3_per_atom": 15.2, "magnetic_order": "ferromagnetic", "kind_of_order_is_decided_in_this_method": true, "net_moment_μB_per_formula_unit": 1.26, "dimensions_of_bonding": 3, "is_polar": false, "nearest_neighbours_Å": {"Cu–Cu": 2.46, "Rh–Rh": 2.57, "La–Cu": 2.81}, "neighbours": {"La": "12 Cu (4 at 2.81 and 8 at 3.10 Å) and 8 Rh at 3.46 Å", "Rh": "2 Rh at 2.57 Å, 8 Cu at 2.67 Å and 4 La at 3.46 Å", "Cu": "4 Cu (2 at 2.46 and 2 at 2.78 Å), 4 Rh at 2.67 Å and 3 La (1 at 2.81 and 2 at 3.10 Å)"}, "lowest_mixture_of_other_formulas": [{"formula": "Cu", "share_of_atoms": 0.571}, {"formula": "LaRh2", "space_group": "Fd-3m", "share_of_atoms": 0.429, "formation_energy_eV_per_atom": -0.731, "structure_is_from": "the Materials Project"}], "energy_above_that_mixture_meV_per_atom": 111}, "run_times": {"relaxation_and_ground_state": ["The learned potential PET-MAD, first guess at the structure, which DFT may not use (7 atoms): 9 s on 4 vCPUs (AMD EPYC).", "r²SCAN single point, 5 runs: from 7 s (7 atoms, 8×8×8 k-mesh, light settings) to 27 s (14 atoms, 256 k-points, spin-polarised, light settings) on 4 vCPUs (AMD EPYC), summing to 78 s.", "r²SCAN single point, 7 runs (spin-polarised): from 15 s (14 atoms, 256 k-points, light settings) to 69 s (28 atoms, 128 k-points, light settings) on 16 vCPUs, summing to 4.4 min.", "r²SCAN relaxation, 3 runs (spin-polarised): from 8 s (7 atoms, 7×7×7 k-mesh, 5 steps) to 64 s (28 atoms, 216 k-points, 4 steps) on 16 vCPUs (AMD EPYC), summing to 1.7 min.", "r²SCAN single point, 2 runs (spin-polarised, light settings): 87 s (7 atoms, 8×8×8 k-mesh) and 2.9 min (14 atoms, 256 k-points) on 4 vCPUs.", "r²SCAN single point, 2 runs (spin-polarised, light settings): 19 s (14 atoms, 256 k-points) and 51 s (28 atoms, 128 k-points) on 16 vCPUs (AMD EPYC).", "r²SCAN single point with band energies (7 atoms, 864 k-points, bands at 216 k-points, spin-polarised): 10 s on 16 vCPUs (AMD EPYC).", "Together these used 2.4 vCPU-hours."]}}